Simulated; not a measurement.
{"material": "amorphous SiO₂/largely crystalline HfO₂ with an oxide layer of 50% Ra and 50% Zr", "family": "dipole layers between amorphous silica and largely crystalline hafnia", "design": {"dopant": "Zr", "codopant": "Ra", "share": 50}, "added_cations_1e14_per_cm2": {"Ra": 3.63, "Zr": 3.63}, "method": "Learned potentials made this structure. NEP89 quenched the two films, and PET-MAD relaxed them, and then, with every mass set to 25 u, melted the middle of the stack at 5000 K, held it at 3200 K for 4.5 ps, cooled it to 1400 K in 9 ps and then to 100 K, and relaxed it. r²SCAN at 500 eV (PAW, Γ point, dipole correction) then relaxed it for up to 12 steps, towards 0.12 eV/Å. Atoms tagged 0 stayed where the potentials put them, and those tagged 2 moved as one body. The undoped stacks' and crystalline oxides' values were calculated beforehand in the DFT code, with the same PAW files. A threshold shift is the vacuum step of a blank, which is the same stack with a layer of HfO₂, less this stack's.", "check_against_measurements": "This method missed its check: for six elements, differences between mean shifts were 0.32 V off, where 0.25 was allowed and predicting no change gives 0.44. That supports a large change's direction, and not its size. The other quantities are unchecked. No measured shift was compared for Ra. No measured shift was compared for Zr.", "limits": "There is no silicon channel, gate metal or fixed charge, and the layer was put at the interface by hand. The potentials have no explicit long-range electrostatics. PET-MAD's energies favour large dipoles more than r²SCAN's do, so it probably exaggerates differences between layers. The slab's free faces can set its gap. The melt's height is fixed by an assumed volume for each oxide, which the added thickness mostly repeats.", "note": "This is one small glass. Its step scatters from glass to glass by 0.6 to 1.2 V, depending on the layer, so only the mean of many is a prediction. A state's shares are as the DFT code divides it among the atoms, and another division would give other shares.", "zero_of_the_shifts": "The blank only adds HfO₂ to HfO₂, which should shift nothing, yet its vacuum step lies 0.26 ± 0.05 V from that of the stack with no layer, for an unknown cause. So the zero of these shifts is unsure by about that much, and those from the blank were mostly more negative than the measured ones.", "threshold_shift_of_all_cells_V": {"mean": -0.737, "standard_error": 0.071, "cells": 128, "mean_from_the_stack_with_no_layer": -0.472}, "r2SCAN": {"vacuum_step_hafnia_less_silica_eV": 0.009, "slab_gap_eV": 4.069, "highest_filled_state_shares": {"O": 0.94, "Si": 0.0, "Hf": 0.03, "Ra": 0.02, "Zr": 0.01}, "lowest_empty_state_shares": {"O": 0.69, "Si": 0.19, "Hf": 0.02, "Ra": 0.08, "Zr": 0.02}, "threshold_shift_V": -1.593, "largest_force_left_eV_per_angstrom": 0.101, "dopants": {"Ra": {"effective_coordination_number": 5.33, "oxygen_bond_angstrom": 2.757, "share_of_its_oxygens_on_Si": 0.12, "share_of_its_oxygens_on_Hf": 0.69}, "Zr": {"effective_coordination_number": 4.71, "oxygen_bond_angstrom": 2.053, "share_of_its_oxygens_on_Si": 0.25, "share_of_its_oxygens_on_Hf": 0.5}}, "Si_O_Si_bridges": 47, "oxygens_on_one_Si": 3, "O_O_bonds": 0}, "structure_from_the_learned_potentials": {"cell_angstrom": [10.5, 10.5, 30.0], "elements": "O O Si O O O O Si O O O Si O O O Si O Si Si O O O O O O O Si O Si Si O O O Si O O Si O Si O Si O O O O Si O O Si O Si O O O O Si O O Si O O Si Si O O Si Si O Si Si O O O Hf O Hf O Hf Hf Hf Hf Hf O O O O O Hf O O O O O O O Hf O Hf O Hf O Hf O O Hf O Hf O Hf O O O Hf O O O O Hf O O O O O Hf O Hf Hf O O O Hf O Hf O O O O Hf O Hf O O O O Ra Ra O O Zr O O Zr O O O Ra Zr O O O Zr Ra O O", "tags": "01110110011110011111010011011001010100000110011000001100011110110000110111122212122222121112121122212221112212111122212212121121121111112222212111111111111111111111", "positions_angstrom": [[8.967, 6.445, 8.418], [0.758, 2.066, 12.806], [0.697, 3.488, 13.56], [4.741, 7.033, 9.824], [9.405, 0.626, 8.304], [8.306, 6.289, 12.683], [9.199, 4.869, 10.561], [9.169, 3.607, 6.549], [5.308, 5.463, 5.59], [4.485, 3.599, 12.411], [7.814, 8.89, 12.542], [7.411, 7.456, 11.981], [3.879, 9.18, 12.783], [7.286, 8.563, 8.182], [1.901, 3.538, 7.831], [0.349, 0.661, 12.143], [8.231, 0.378, 10.583], [2.1, 4.38, 9.204], [9.532, 10.471, 9.727], [2.912, 9.627, 10.114], [4.008, 9.13, 7.67], [3.722, 4.624, 9.268], [6.119, 5.39, 8.023], [0.86, 5.498, 9.091], [6.054, 10.347, 11.439], [7.139, 0.863, 13.337], [3.455, 10.267, 8.666], [5.836, 5.093, 10.848], [3.013, 10.007, 11.707], [6.698, 5.622, 6.471], [3.082, 10.198, 5.509], [0.286, 0.633, 10.517], [2.336, 0.606, 7.842], [7.835, 0.027, 12.126], [7.866, 4.524, 6.124], [2.067, 4.292, 13.257], [9.377, 0.523, 6.677], [7.292, 7.122, 6.115], [1.704, 3.716, 6.228], [3.676, 7.601, 5.375], [1.979, 0.696, 6.247], [1.579, 10.152, 12.469], [5.836, 7.197, 12.359], [3.804, 6.419, 7.555], [4.608, 0.813, 9.189], [3.052, 4.34, 12.006], [5.978, 2.392, 10.693], [8.884, 2.026, 6.225], [8.414, 7.812, 9.092], [9.402, 3.874, 8.134], [4.685, 5.792, 8.746], [0.396, 0.261, 6.1], [2.089, 3.811, 10.763], [4.726, 1.236, 15.14], [2.661, 4.949, 5.665], [9.754, 5.168, 9.039], [0.123, 4.007, 5.867], [9.87, 4.296, 13.066], [5.942, 3.685, 11.636], [3.518, 5.917, 11.905], [7.606, 7.357, 10.412], [7.172, 8.71, 6.548], [8.691, 4.795, 12.092], [3.853, 0.975, 11.709], [8.358, 9.813, 6.179], [4.127, 9.036, 6.054], [3.829, 6.07, 5.972], [2.122, 2.226, 5.671], [4.929, 6.396, 11.28], [5.181, 0.992, 10.679], [5.762, 9.239, 5.882], [9.596, 8.84, 9.546], [3.458, 2.548, 17.443], [7.01, 2.925, 19.275], [3.855, 6.994, 20.611], [3.802, 9.315, 23.09], [0.301, 5.434, 24.57], [2.05, 1.479, 24.194], [3.799, 8.469, 18.995], [7.298, 4.071, 23.1], [5.558, 5.825, 20.396], [2.051, 6.731, 24.198], [9.041, 5.482, 22.619], [7.303, 7.879, 24.625], [9.038, 0.231, 22.607], [0.3, 7.877, 24.621], [3.788, 9.718, 20.89], [0.3, 4.068, 23.096], [5.261, 2.119, 20.16], [0.28, 4.23, 20.966], [5.494, 4.416, 18.836], [5.553, 8.201, 22.81], [5.5, 7.277, 18.678], [2.049, 5.48, 22.615], [0.341, 9.392, 21.054], [0.341, 7.419, 18.124], [7.298, 2.626, 24.623], [7.3, 9.317, 23.09], [9.047, 2.955, 22.807], [9.062, 5.47, 20.341], [9.049, 8.201, 22.806], [0.299, 9.316, 23.092], [7.295, 0.184, 24.565], [2.043, 4.418, 18.925], [7.508, 7.676, 18.317], [8.948, 3.689, 19.049], [9.046, 1.48, 24.193], [5.548, 2.954, 22.809], [1.851, 0.118, 20.502], [5.552, 5.483, 22.617], [7.468, 6.977, 16.441], [7.261, 9.51, 17.327], [0.408, 2.895, 19.417], [2.277, 2.025, 20.066], [3.802, 0.181, 24.563], [2.052, 2.952, 22.804], [0.3, 2.624, 24.616], [9.055, 10.127, 20.37], [5.547, 0.232, 22.605], [3.801, 7.876, 24.621], [7.21, 4.22, 20.914], [2.05, 8.202, 22.806], [9.214, 8.768, 18.943], [5.552, 6.73, 24.203], [7.614, 1.129, 19.917], [3.772, 3.168, 19.317], [5.548, 1.477, 24.193], [4.045, 9.067, 16.88], [3.786, 4.456, 20.935], [0.292, 0.184, 24.563], [5.766, 0.226, 20.552], [0.651, 2.649, 17.499], [2.131, 5.866, 20.443], [0.321, 8.719, 16.648], [0.672, 5.844, 16.796], [3.535, 4.572, 15.878], [7.297, 5.434, 24.581], [9.049, 6.732, 24.202], [3.797, 2.624, 24.623], [3.8, 4.068, 23.097], [2.047, 0.229, 22.61], [10.436, 1.034, 19.835], [3.8, 5.434, 24.572], [2.142, 9.737, 18.787], [1.837, 0.27, 16.42], [4.919, 6.781, 15.447], [7.405, 6.688, 20.277], [9.071, 6.252, 18.384], [5.286, 0.013, 13.58], [0.648, 3.384, 15.138], [5.963, 9.358, 14.955], [1.772, 4.216, 16.744], [2.304, 7.09, 18.648], [6.309, 2.104, 17.395], [0.281, 6.661, 20.228], [8.688, 4.606, 16.17], [5.611, 10.398, 16.842], [5.111, 10.16, 18.805], [7.394, 3.828, 12.366], [6.244, 4.342, 15.315], [5.007, 3.099, 16.061], [8.75, 8.94, 15.179], [9.461, 0.157, 12.764], [7.225, 9.376, 20.979]]}, "structure_after_r2SCAN": {"cell_angstrom": [10.5, 10.5, 30.0], "elements": "O O Si O O O O Si O O O Si O O O Si O Si Si O O O O O O O Si O Si Si O O O Si O O Si O Si O Si O O O O Si O O Si O Si O O O O Si O O Si O O Si Si O O Si Si O Si Si O O O Hf O Hf O Hf Hf Hf Hf Hf O O O O O Hf O O O O O O O Hf O Hf O Hf O Hf O O Hf O Hf O Hf O O O Hf O O O O Hf O O O O O Hf O Hf Hf O O O Hf O Hf O O O O Hf O Hf O O O O Ra Ra O O Zr O O Zr O O O Ra Zr O O O Zr Ra O O", "tags": "01110110011110011111010011011001010100000110011000001100011110110000110111122212122222121112121122212221112212111122212212121121121111112222212111111111111111111111", "positions_angstrom": [[8.967, 6.445, 8.418], [0.79, 2.051, 12.626], [0.656, 3.354, 13.56], [4.725, 7.005, 9.845], [9.405, 0.626, 8.304], [8.325, 6.228, 12.649], [9.213, 4.827, 10.558], [9.169, 3.607, 6.549], [5.308, 5.463, 5.59], [4.435, 3.558, 12.424], [7.852, 8.792, 12.558], [7.417, 7.387, 11.96], [3.819, 8.995, 12.634], [7.286, 8.563, 8.182], [1.901, 3.538, 7.831], [0.317, 0.611, 12.118], [8.19, 0.287, 10.626], [2.097, 4.376, 9.212], [9.484, 10.451, 9.733], [2.857, 9.593, 10.051], [4.008, 9.13, 7.67], [3.71, 4.62, 9.232], [6.119, 5.39, 8.023], [0.86, 5.498, 9.091], [6.018, 10.249, 11.455], [7.033, 0.62, 13.465], [3.455, 10.267, 8.666], [5.772, 5.023, 10.827], [2.955, 9.926, 11.659], [6.698, 5.622, 6.471], [3.082, 10.198, 5.509], [0.244, 0.598, 10.494], [2.336, 0.606, 7.842], [7.815, -0.063, 12.202], [7.866, 4.524, 6.124], [1.997, 4.245, 13.294], [9.377, 0.523, 6.677], [7.292, 7.122, 6.115], [1.704, 3.716, 6.228], [3.676, 7.601, 5.375], [1.979, 0.696, 6.247], [1.525, 10.07, 12.421], [5.854, 7.103, 12.359], [3.804, 6.419, 7.555], [4.608, 0.813, 9.189], [2.999, 4.301, 12.049], [5.942, 2.312, 10.754], [8.884, 2.026, 6.225], [8.414, 7.812, 9.092], [9.402, 3.874, 8.134], [4.685, 5.792, 8.746], [0.396, 0.261, 6.1], [2.08, 3.809, 10.759], [4.419, 0.701, 15.22], [2.661, 4.949, 5.665], [9.754, 5.168, 9.039], [0.123, 4.007, 5.867], [9.83, 4.192, 13.096], [5.894, 3.629, 11.649], [3.488, 5.871, 11.929], [7.592, 7.33, 10.386], [7.172, 8.71, 6.548], [8.694, 4.723, 12.096], [3.792, 0.882, 11.693], [8.358, 9.813, 6.179], [4.127, 9.036, 6.054], [3.829, 6.07, 5.972], [2.122, 2.226, 5.671], [4.9, 6.346, 11.299], [5.15, 0.906, 10.722], [5.762, 9.239, 5.882], [9.601, 8.827, 9.513], [3.03, 1.885, 17.565], [6.596, 2.169, 19.413], [3.476, 6.252, 20.733], [3.364, 8.552, 23.215], [-0.138, 4.67, 24.695], [1.611, 0.715, 24.319], [3.42, 7.728, 19.091], [6.859, 3.308, 23.225], [5.157, 5.077, 20.506], [1.612, 5.967, 24.323], [8.602, 4.718, 22.744], [6.864, 7.115, 24.75], [8.6, -0.533, 22.732], [-0.138, 7.113, 24.746], [3.369, 8.961, 21.016], [-0.139, 3.304, 23.221], [4.829, 1.37, 20.305], [-0.177, 3.429, 21.082], [5.064, 3.65, 18.959], [5.114, 7.437, 22.935], [5.109, 6.511, 18.76], [1.611, 4.717, 22.74], [-0.09, 8.662, 21.178], [-0.065, 6.703, 18.27], [6.859, 1.862, 24.748], [6.861, 8.554, 23.216], [8.608, 2.191, 22.932], [8.645, 4.715, 20.461], [8.611, 7.437, 22.932], [-0.14, 8.552, 23.217], [6.856, -0.58, 24.69], [1.635, 3.694, 19.081], [7.116, 6.933, 18.406], [8.515, 2.928, 19.164], [8.607, 0.717, 24.318], [5.11, 2.191, 22.934], [1.425, -0.631, 20.607], [5.113, 4.719, 22.742], [7.185, 6.318, 16.527], [6.859, 8.806, 17.468], [-0.017, 2.154, 19.478], [1.838, 1.276, 20.171], [3.363, -0.582, 24.688], [1.613, 2.188, 22.929], [-0.138, 1.861, 24.741], [8.627, 9.396, 20.49], [5.109, -0.532, 22.73], [3.362, 7.112, 24.746], [6.774, 3.469, 21.045], [1.612, 7.438, 22.931], [8.79, 8.03, 19.082], [5.113, 5.966, 24.328], [7.187, 0.39, 20.073], [3.341, 2.423, 19.474], [5.109, 0.713, 24.318], [3.719, 8.355, 16.952], [3.356, 3.709, 21.074], [-0.147, -0.58, 24.688], [5.334, -0.519, 20.683], [0.203, 2.035, 17.527], [1.726, 5.142, 20.586], [-0.044, 7.994, 16.812], [0.304, 5.137, 16.989], [3.258, 4.009, 16.094], [6.858, 4.671, 24.706], [8.61, 5.968, 24.328], [3.358, 1.86, 24.748], [3.362, 3.304, 23.222], [1.609, -0.535, 22.736], [10.016, 0.286, 19.893], [3.361, 4.67, 24.697], [1.778, 9.01, 18.905], [1.493, -0.394, 16.586], [4.703, 6.173, 15.493], [6.986, 5.933, 20.405], [8.664, 5.509, 18.532], [5.211, -0.328, 13.661], [0.544, 2.988, 15.095], [5.747, 8.892, 14.978], [1.481, 3.569, 16.894], [1.883, 6.38, 18.834], [5.929, 1.367, 17.552], [-0.141, 5.897, 20.408], [8.433, 3.854, 16.32], [5.247, 9.716, 16.959], [4.715, 9.421, 18.926], [7.364, 3.792, 12.341], [5.948, 3.675, 15.513], [4.675, 2.504, 16.266], [8.428, 8.325, 15.319], [9.431, 0.174, 12.798], [6.798, 8.632, 21.106]]}, "run_times": ["melt and quench of 2 cells with the learned potential PET-MAD, 64 runs (164 atoms): 1,951 to 5,797 s each on 4 vCPUs (AMD EPYC, Intel Xeon).", "r²SCAN relaxation, 128 runs (164 atoms): 260 to 1,866 s each on 16 vCPUs (AMD EPYC, Intel Xeon).", "HSE06 single point, 4 runs (164 atoms): 632 to 1,075 s each on 16 vCPUs (AMD EPYC, Intel Xeon)."]}